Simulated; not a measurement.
{"reaction": "[Co(C₃H₂O₄)(H₂O)₄] + C₃H₂O₄²⁻ ⇌ [Co(C₃H₂O₄)₂(H₂O)₂]²⁻ + 2 H₂O", "what": "Binding of C₃H₂O₄²⁻, to give Co(II) with 2 × malonate, at a net charge of −2", "ligand": {"name": "malonate", "as_a_neutral_molecule": "C₃H₄O₄", "SMILES_without_its_movable_protons,_and_with_its_donors_numbered": "[O-:1]C(=[O:2])CC([O-:3])=[O:4]"}, "about": "An equilibrium in water at 25 °C and infinite dilution, of the sort that decides what wet etches, cleans and polishes dissolve and keep in solution. A complex here has one central atom, and is given in its lowest form found, with whatever number of bound waters that has. Ions and ligands are crossed to fill series, so many of these species would really precipitate, polymerise or react further, or form too slowly to be seen, and none of that is considered.", "series": ["Binding of C₃H₂O₄²⁻, to give M(II) with 2 × malonate, at a net charge of −2", "Binding of L, with a charge of −2, to give Co(II) with 2 × L, at a net charge of −2", "Binding of C₃H₂O₄²⁻, to give Co(II) with n × malonate, at a net charge of +2 − 2n"], "method": {"solvent": "There are two models of the water, both inside a continuum. The fuller one gives each solute 12 explicit outer waters, beyond any that are bound to its centre. The other has no outer waters. The continuum has no hydrogen bonds, and hydrates small or highly charged ions too weakly, so without outer waters a reaction that neutralises charge is often too favourable by many powers of ten.", "structures": "The learned potential OrbMol-v2, with a cheap continuum and corrections from DFT, searched the number of bound waters, the donors, the protons' places, the shape and the conformation. The lowest forms were then relaxed in B3LYP-D4 by PySCF, in C-PCM water with SMD's radii, with def2-SVP on H to F, def2-TZVP on heavier atoms (less the main groups' f functions), and diffuse functions on N, chalcogens and halogens. They were ranked by their free energy in ωB97M-V, the main method, less 8 kJ/mol for each bound water, which is our estimate of its gain from outer waters. The lowest was given outer waters, as were any close second and any likely form with one or two more bound waters, which may last only among outer ones. The lowest of those was then taken, by that method and the potential's vibrations, or by DFT's own where those were in doubt. It's used in every method. The model with no outer waters uses the form from which that cluster was begun, which needn't be its own lowest. Except under its clusters, a species is described below as it is with no outer waters.", "outer_waters": "The learned potential searched about 250 arrangements of the outer waters on that form, and B3LYP-D4 relaxed the whole of the likeliest cluster in which the solute keeps its protons and ligands. Its vibrations are from one-sided differences of DFT's forces, less the potential's estimate of their anharmonic error. A solute X has the chemical potential of X(H₂O)₁₂, less that of (H₂O)₁₂ at a twelfth of the liquid's concentration. One minimum so stands for the liquid's many arrangements. Bound waters may come off as it relaxes, which leaves more than 12 outer ones, and those further ones are subtracted at water's own chemical potential. The solute's conformation isn't searched again among the waters, so it may keep an inner hydrogen bond that they would really open. A free ligand, or an ion with only water's ligands, usually has the mean of two or three independent searches. Any CCSD(T) value with outer waters is ωB97M-V's, plus what CCSD(T) changes in the reaction without them, in which each proton is for this counted as H₃O⁺ less H₂O. There is none if a species has another form among the waters.", "free_energies": "All methods share the terms for nuclear motion: a rigid rotor with B3LYP-D4's unscaled harmonic vibrations, from differences of its forces, with Grimme's free-rotor entropy for modes under about 100 cm⁻¹. Small imaginary wavenumbers, which waters' nearly free turns often give, count as real. The terms include the spin's multiplicity and the symmetry number, which for a complex and its clusters is that of its donors on the nearest ideal polyhedron, halved if it's chiral and its ligand isn't. A linear complex has the whole molecule's, if that is larger. Other forms, conformers and orbital degeneracy aren't counted. Solutes are at 1 mol/L, and water is the pure liquid.", "stand_ins": "So it searched again, with a closed-shell element standing in for the centre, for the forms and outer waters of [Co(C₃H₂O₄)₂(H₂O)₂]²⁻. DFT relaxed both results with the real element, and the second was taken if it was clearly lower or a new form.", "energies": "Final energies are single points by PySCF, in the def2-TZVPD basis with density fitting, in SMD's continuum of water at 25 °C, with SMD18's radii for Br and I and at least 2 Å for each metal. Elements past Kr have def2's scalar-relativistic core potentials, and there is no other relativity, no spin–orbit coupling and no counterpoise correction. The second continuum is C-PCM, with 1.2 times the van der Waals radii (1.32 Å for H, and at least 2.4 Å for metals) and no surface tensions. The values in a vacuum are on the same structures. There most ions with two or more negative charges don't bind their last electrons, which only the basis holds in. Open shells are unrestricted. Several fillings of the centre's open shell were tried where its levels lie close.", "water": "With outer waters, a water molecule's chemical potential is the step from (H₂O)₁₂ to (H₂O)₁₃, by the means of about 16 searches of each. Without them, it's that of one molecule in the continuum, at 55.34 mol/L.", "properties": "Charges, spins and Wiberg's bond orders are of ωB97M-V's orbitals in SMD, in intrinsic atomic orbitals that are built on the free atoms' Hartree–Fock orbitals. The frontier levels are that calculation's too, where the lowest empty one is often a diffuse state, and the dipole is about the centre of mass.", "tests": "Of 464 species that were searched again with twice the starts, 13 came out over 14 kJ/mol lower with outer waters, which is 2.5 powers of ten in a constant, and 13 as much higher. The largest fall was 25 kJ/mol. Of 925 searches of outer waters on ions that had several, 1 ended over 25 kJ/mol above their middle one, or the lower of two. Such a stray is left out, but wouldn't be noticed in a complex with a ligand, which nearly always has only one. In 189 reactions with no outer waters, ωB97M-V/def2-QZVPPD was 2.9 kJ/mol from the main method on average (4.2% of their free energies' mean size). In 189 reactions with no outer waters, ωB97M-V by Psi4 was 0.9 kJ/mol from the main method on average (1.3% of their free energies' mean size).", "runs": "The runs below include those on rival forms, whose warnings needn't apply to the forms that are used."}, "results": [{"model": "with 12 outer waters", "equation": "[Co(C₃H₂O₄)(H₂O)₄] + C₃H₂O₄²⁻ ⇌ [Co(C₃H₂O₄)₂(H₂O)₂]²⁻ + 2 H₂O", "known_error": "Against 553 binding constants that were measured, or follow from measured constants, ωB97M-V's values with 12 outer waters were 2.5 powers of ten off on average (50% of their mean size), with a mean error of +1.8. The other methods' average misses were: PBE0-D3(BJ) 3.3, r²SCAN-D4 2.9, CCSD(T) 2.5 (on 131). Between like-charged cases that differ only in the ion or the ligand, the 2741 changes were off by 67% of their measured mean size, and 92% of the 1754 of a power of ten or more had the right sign. Within one oxidation state, the 2708 changes were off by 67% of their measured mean size, and 92% of the 1736 of a power of ten or more had the right sign. The check of ωB97M-V, whose marks were 2 powers of ten, 50% and 85%, was missed. For the 172 with a ligand that we class, like this one, as binding by two donors, the mean error was +2.3, with a standard deviation of 1.8. For the 9 with this case's charges, the mean error was +1.2, with a standard deviation of 2.5. For the 52 with this ion, the mean error was +2.8, with a standard deviation of 2.4. For the 6 with this ligand, the mean error was +1.2, with a standard deviation of 2.1.", "scatter": "Independent searches of one solute's outer waters scatter by about 6 kJ/mol, which here is a standard deviation of about 1.5 in the value.", "log₁₀ K of binding": {"ωB97M-V": 3.8, "PBE0-D3(BJ)": 4.3, "r²SCAN-D4": 4.0}, "agreement": "The 3 methods agree in sign, and span 0.5, or 13% of ωB97M-V's value. They share the structures and the model of the water, whose errors aren't in that spread."}, {"model": "with no outer waters", "equation": "[Co(C₃H₂O₄)(H₂O)₄] + C₃H₂O₄²⁻ ⇌ [Co(C₃H₂O₄)₂(H₂O)₂]²⁻ + 2 H₂O", "known_error": "Against 553 binding constants that were measured, or follow from measured constants, ωB97M-V's values with no outer waters were 9.3 powers of ten off on average (185% of their mean size), with a mean error of +9.3. The other methods' average misses were: PBE0-D3(BJ) 10.0, r²SCAN-D4 10.1, LC-ωPBE-D3(BJ) 10.4, CCSD(T) 9.1 (on 188). Between like-charged cases that differ only in the ion or the ligand, the 2741 changes were off by 121% of their measured mean size, and 93% of the 1754 of a power of ten or more had the right sign. Within one oxidation state, the 2708 changes were off by 120% of their measured mean size, and 93% of the 1736 of a power of ten or more had the right sign. The check of ωB97M-V, whose marks were 2 powers of ten, 50% and 85%, was missed. For the 172 with a ligand that we class, like this one, as binding by two donors, the mean error was +9.8, with a standard deviation of 4.6. For the 9 with this case's charges, the mean error was +9.2, with a standard deviation of 4.6. For the 52 with this ion, the mean error was +7.8, with a standard deviation of 5.1. For the 6 with this ligand, the mean error was +11.8, with a standard deviation of 3.9.", "log₁₀ K of binding": {"ωB97M-V": 10.3, "PBE0-D3(BJ)": 10.0, "r²SCAN-D4": 10.6, "LC-ωPBE-D3(BJ)": 10.5}, "agreement": "The 4 methods agree in sign, and span 0.6, or 6% of ωB97M-V's value. They share the structures and the model of the water, whose errors aren't in that spread.", "in_another_continuum": {"ωB97M-V in C-PCM": 14.7}}], "free_energy's_parts_kJ_per_mol": {"ωB97M-V energy in a vacuum": -385.4, "ωB97M-V SMD solvation": 333.4, "B3LYP-D4 nuclear motion, with spin and symmetry": -6.9, "total with no outer waters": -58.9, "ωB97M-V change to the model with outer waters": 37.3, "total with 12 outer waters": -21.6}, "species": [{"species": "[Co(C₃H₂O₄)(H₂O)₄]", "spin": "quartet", "spins_tried": ["quartet"], "ωB97M-V_⟨S²⟩": 3.755, "coordination_number": 6, "shape": "octahedral", "opposite_each_other": ["H₂O and H₂O", "H₂O and carboxyl O of C₃H₂O₄", "H₂O and carboxyl O of C₃H₂O₄"], "bonds_to_the_centre": [{"donor": "carboxyl O of C₃H₂O₄", "B3LYP-D4_lengths_Å": [2.044, 2.046], "ωB97M-V_bond_orders": [0.21, 0.2]}, {"donor": "H₂O", "B3LYP-D4_lengths_Å": [2.146, 2.149, 2.159, 2.174], "ωB97M-V_bond_orders": [0.14, 0.14, 0.14, 0.14]}], "ωB97M-V_charges_e": {"Co": 1.42, "C₃H₂O₄": -1.74, "H₂O, on average": 0.08}, "ωB97M-V_spin_on_the_centre": 2.79, "most_positive_proton": {"on": "O", "ωB97M-V_charge_e": 0.432, "B3LYP-D4_bond_length_Å": 0.971}, "ωB97M-V_levels_eV": {"highest filled": -9.515, "lowest empty": 0.528}, "ωB97M-V_dipole_D": 25.0, "ωB97M-V_SMD_solvation_energy_kJ_per_mol": -331.6, "B3LYP-D4_zero_point_energy_kJ_per_mol": 399.6, "symmetry_number": 2, "searched": {"relaxations by the learned potential": 880, "constitutions ranked by DFT": 110, "forms that DFT began to relax": 21}, "other_forms": [{"form": "[Co(C₃H₂O₄)(H₂O)₅]", "spin": "quartet", "shape": "octahedral", "donors": {"carboxyl O of C₃H₂O₄": 1, "H₂O": 5}, "free_energy_above_it_with_no_outer_waters_kJ_per_mol": {"ωB97M-V": 20.3, "PBE0-D3(BJ)": 20.6, "r²SCAN-D4": 16.9, "LC-ωPBE-D3(BJ)": 25.8}}, {"form": "[Co(C₃H₂O₄)(H₂O)₃]", "spin": "quartet", "shape": "trigonal bipyramidal", "donors": {"carboxyl O of C₃H₂O₄": 2, "H₂O": 3}, "free_energy_above_it_with_no_outer_waters_kJ_per_mol": {"ωB97M-V": 9.9, "PBE0-D3(BJ)": 5.1, "r²SCAN-D4": 9.9, "LC-ωPBE-D3(BJ)": 4.0}}], "forms_compared_with_outer_waters": {"about": "Each is from its own search, and as DFT left it. Their free energies are by ωB97M-V and the learned potential's vibrations, and are unsure by about 10 kJ/mol. ", "forms": [{"form": "[Co(C₃H₂O₄)(H₂O)₄]", "spin": "quartet", "shape": "octahedral", "donors": {"carboxyl O of C₃H₂O₄": 2, "H₂O": 4}, "free_energy_kJ_per_mol": 0}, {"form": "[Co(C₃H₂O₄)(H₂O)₅]", "spin": "quartet", "shape": "octahedral", "donors": {"carboxyl O of C₃H₂O₄": 1, "H₂O": 5}, "free_energy_kJ_per_mol": 6}]}, "its_clusters_with_outer_waters": [{"hydrogen_bonds_given_to_the_outer_waters": 8, "hydrogen_bonds_taken_from_them": 7, "ωB97M-V_charge_on_them_e": 0.05, "B3LYP-D4_bonds_to_the_centre_Å": {"carboxyl O of C₃H₂O₄": [2.078, 2.104], "H₂O": [2.118, 2.155, 2.175, 2.196]}, "ωB97M-V_chemical_potential_less_that_with_no_outer_waters_kJ_per_mol": -23.2}]}, {"species": "C₃H₂O₄²⁻", "spin": "singlet", "ωB97M-V_most_negative_donor's_charge_e": -0.79, "ωB97M-V_levels_eV": {"highest filled": -9.178, "lowest empty": 1.145}, "ωB97M-V_dipole_D": 4.65, "ωB97M-V_SMD_solvation_energy_kJ_per_mol": -908.0, "B3LYP-D4_zero_point_energy_kJ_per_mol": 134.9, "symmetry_number": 1, "searched": {"relaxations by the learned potential": 176, "constitutions ranked by DFT": 1, "forms that DFT began to relax": 2}, "its_clusters_with_outer_waters": [{"hydrogen_bonds_given_to_the_outer_waters": 0, "hydrogen_bonds_taken_from_them": 9, "ωB97M-V_charge_on_them_e": -0.65, "ωB97M-V_chemical_potential_less_that_with_no_outer_waters_kJ_per_mol": -29.5}, {"hydrogen_bonds_given_to_the_outer_waters": 0, "hydrogen_bonds_taken_from_them": 9, "ωB97M-V_charge_on_them_e": -0.65, "ωB97M-V_chemical_potential_less_that_with_no_outer_waters_kJ_per_mol": -34.2}, {"hydrogen_bonds_given_to_the_outer_waters": 0, "hydrogen_bonds_taken_from_them": 9, "ωB97M-V_charge_on_them_e": -0.63, "ωB97M-V_chemical_potential_less_that_with_no_outer_waters_kJ_per_mol": -34.3}]}, {"species": "[Co(C₃H₂O₄)₂(H₂O)₂]²⁻", "spin": "quartet", "spins_tried": ["quartet"], "ωB97M-V_⟨S²⟩": 3.755, "coordination_number": 6, "shape": "octahedral", "opposite_each_other": ["H₂O and carboxyl O of C₃H₂O₄", "H₂O and carboxyl O of C₃H₂O₄", "carboxyl O of C₃H₂O₄ and carboxyl O of C₃H₂O₄"], "bonds_to_the_centre": [{"donor": "carboxyl O of C₃H₂O₄", "B3LYP-D4_lengths_Å": [2.069, 2.069, 2.079, 2.079], "ωB97M-V_bond_orders": [0.19, 0.19, 0.19, 0.19]}, {"donor": "H₂O", "B3LYP-D4_lengths_Å": [2.206, 2.207], "ωB97M-V_bond_orders": [0.12, 0.12]}], "ωB97M-V_charges_e": {"Co": 1.4, "C₃H₂O₄, on average": -1.77, "H₂O, on average": 0.07}, "ωB97M-V_spin_on_the_centre": 2.78, "most_positive_proton": {"on": "O", "ωB97M-V_charge_e": 0.425, "B3LYP-D4_bond_length_Å": 0.971}, "ωB97M-V_levels_eV": {"highest filled": -9.074, "lowest empty": 0.759}, "ωB97M-V_dipole_D": 14.96, "ωB97M-V_SMD_solvation_energy_kJ_per_mol": -844.6, "B3LYP-D4_zero_point_energy_kJ_per_mol": 410.5, "symmetry_number": 1.0, "searched": {"relaxations by the learned potential": 616, "constitutions ranked by DFT": 64, "forms that DFT began to relax": 18}, "other_forms": [{"form": "[Co(C₃H₂O₄)₂(H₂O)₃]²⁻", "spin": "quartet", "shape": "octahedral", "donors": {"carboxyl O of C₃H₂O₄": 3, "H₂O": 3}, "free_energy_above_it_with_no_outer_waters_kJ_per_mol": {"ωB97M-V": 18.3, "PBE0-D3(BJ)": 14.6, "r²SCAN-D4": 12.0, "LC-ωPBE-D3(BJ)": 21.4}}, {"form": "[Co(C₃H₂O₄)₂]²⁻", "spin": "quartet", "shape": "tetrahedral", "donors": {"carboxyl O of C₃H₂O₄": 4}, "free_energy_above_it_with_no_outer_waters_kJ_per_mol": {"ωB97M-V": 11.3, "PBE0-D3(BJ)": -3.5, "r²SCAN-D4": 6.0, "LC-ωPBE-D3(BJ)": -4.2}}], "B3LYP-D4_harmonic_wavenumbers_cm⁻¹": "24 26 38 60 74 87 91 102 108 111 120 127 141 154 170 175 198 213 220 276 278 306 307 378 404 415 425 445 446 497 504 567 569 658 659 713 716 823 824 948 951 963 964 973 973 1159 1160 1283 1285 1351 1356 1402 1403 1436 1446 1575 1578 1580 1582 1592 1609 3059 3060 3156 3156 3756 3758 3833 3833", "B3LYP-D4_atoms_Å": "Co 0.000 0.000 0.000; O 1.879 0.102 0.860; C 2.880 0.703 0.337; O 4.025 0.686 0.836; C 2.652 1.502 -0.949; C 1.996 0.734 -2.101; O 0.908 0.106 -1.867; O 2.538 0.773 -3.227; H 1.965 2.327 -0.692; H 3.599 1.933 -1.287; O -1.909 -0.233 -0.762; C -2.554 0.681 -1.381; O -3.738 0.549 -1.759; C -1.826 1.992 -1.695; C -1.188 2.698 -0.494; O -0.403 2.024 0.255; O -1.442 3.908 -0.310; H -1.004 1.740 -2.385; H -2.509 2.679 -2.205; O 0.152 -2.198 -0.119; O -0.756 -0.341 2.045; H -0.696 -2.594 -0.375; H -0.025 -0.383 2.682; H 0.380 -2.620 0.725; H -1.226 -1.183 2.149", "forms_compared_with_outer_waters": {"about": "Each is from its own search, and as DFT left it. Their free energies are by ωB97M-V and the learned potential's vibrations, and are unsure by about 10 kJ/mol. ", "forms": [{"form": "[Co(C₃H₂O₄)₂(H₂O)₂]²⁻", "spin": "quartet", "shape": "octahedral", "donors": {"carboxyl O of C₃H₂O₄": 4, "H₂O": 2}, "free_energy_kJ_per_mol": 0}, {"form": "[Co(C₃H₂O₄)₂(H₂O)₃]²⁻", "spin": "quartet", "shape": "octahedral", "donors": {"carboxyl O of C₃H₂O₄": 3, "H₂O": 3}, "free_energy_kJ_per_mol": 16}]}, "its_clusters_with_outer_waters": [{"hydrogen_bonds_given_to_the_outer_waters": 3, "hydrogen_bonds_taken_from_them": 12, "ωB97M-V_charge_on_them_e": -0.56, "B3LYP-D4_bonds_to_the_centre_Å": {"carboxyl O of C₃H₂O₄": [2.089, 2.09, 2.093, 2.107], "H₂O": [2.164, 2.17]}, "ωB97M-V_chemical_potential_less_that_with_no_outer_waters_kJ_per_mol": -36.7}], "the_first_cluster's_B3LYP-D4_atoms_Å": "Co 0.000 0.000 0.000; O 1.604 0.282 1.308; C 2.711 0.813 0.967; O 3.814 0.406 1.404; C 2.669 1.962 -0.030; C 2.240 1.517 -1.428; O 1.216 0.772 -1.538; O 2.910 1.913 -2.413; H 1.915 2.687 0.317; H 3.643 2.458 -0.087; O -1.616 -0.473 -1.243; C -2.415 0.384 -1.744; O -3.574 0.092 -2.128; C -1.930 1.822 -1.877; C -1.645 2.490 -0.529; O -0.849 1.891 0.270; O -2.182 3.590 -0.284; H -0.978 1.803 -2.430; H -2.659 2.418 -2.435; O 0.760 -1.992 -0.367; O -1.142 -0.811 1.657; H 0.240 -2.678 0.079; H -0.508 -1.261 2.261; H 1.707 -2.122 -0.075; H -1.745 -1.511 1.312; O -5.484 2.013 -2.582; H -4.782 1.332 -2.441; H -6.277 1.504 -2.804; O 4.139 -1.831 -2.321; H 4.601 -0.959 -2.376; H 3.239 -1.673 -2.687; O 6.177 1.019 0.230; H 5.319 0.821 0.686; H 6.795 0.346 0.554; O -5.156 -1.605 -0.618; H -4.605 -1.005 -1.176; H -5.605 -1.016 0.007; O -2.628 -2.590 0.154; H -2.261 -1.962 -0.512; H -3.590 -2.407 0.092; O 5.410 0.634 -2.402; H 5.740 0.766 -1.481; H 4.604 1.190 -2.447; O 1.448 -1.452 -3.107; H 1.348 -0.555 -2.712; H 1.101 -2.014 -2.390; O -2.041 4.720 2.239; H -1.417 4.097 2.665; H -2.107 4.352 1.327; O -0.177 2.670 2.816; H -0.416 2.379 1.902; H -0.427 1.926 3.384; O 3.361 -2.271 0.260; H 3.721 -2.110 -0.652; H 3.618 -1.481 0.773; O 1.075 -1.648 3.120; H 1.460 -0.980 2.499; H 1.431 -2.498 2.822; O 2.471 0.889 -4.933; H 2.180 -0.026 -4.800; H 2.575 1.243 -4.017"}], "run_times": ["a search by a learned potential (OrbMol-v2, with a cheap continuum), with single points by B3LYP-D4 in C-PCM water in PySCF, 2 runs (25 atoms): 732 to 2,101 s each on 16 vCPUs (AMD EPYC, Intel Xeon).", "relaxation of the likeliest forms by B3LYP-D4 in C-PCM water, in PySCF, 5 runs (25 to 31 atoms): 1,834 to 4,588 s each on 16 vCPUs (AMD EPYC, Intel Xeon).", "a search by a learned potential (OrbMol-v2, with a cheap continuum), with single points and forces by B3LYP-D4 in C-PCM water in PySCF, 3 runs (25 to 31 atoms): 989 to 2,414 s each on 16 vCPUs (AMD EPYC, Intel Xeon).", "relaxation of the likeliest forms by B3LYP-D4 in C-PCM water, in PySCF (16 atoms): 258 s on 8 vCPUs (Intel Xeon).", "a search by a learned potential (OrbMol-v2, with a cheap continuum), with single points by B3LYP-D4 in C-PCM water in PySCF, 2 runs (3 to 9 atoms): 18 to 68 s each on 8 vCPUs (AMD EPYC).", "relaxation of the likeliest forms by B3LYP-D4 in C-PCM water, in PySCF, 2 runs (3 to 9 atoms): 17 to 71 s each on 4 vCPUs (AMD EPYC).", "vibrations by B3LYP-D4 in C-PCM water, in PySCF, 2 runs (3 to 9 atoms): 5 to 139 s each on 4 vCPUs (AMD EPYC).", "def2-TZVPD single points in PySCF, in four functionals in SMD water, and in ωB97M-V also in C-PCM and a vacuum, 6 runs (3 to 22 atoms): 11 to 1,211 s each on 4 vCPUs (AMD EPYC, Intel Xeon).", "def2-TZVPD single points in PySCF, in four functionals in SMD water, and in ωB97M-V also in C-PCM and a vacuum, 9 runs (19 to 31 atoms): 757 to 2,794 s each on 8 vCPUs (AMD EPYC, Intel Xeon).", "vibrations by B3LYP-D4 in C-PCM water, in PySCF, 4 runs (19 to 25 atoms): 737 to 1,135 s each on 16 vCPUs (AMD EPYC, Intel Xeon).", "a search of outer waters by a learned potential (OrbMol-v2, with a cheap continuum), 7 runs (45 to 64 atoms): 671 to 1,459 s each on 32 vCPUs (AMD EPYC, Intel Xeon).", "relaxation with outer waters by B3LYP-D4 in C-PCM water, in PySCF, 6 runs (58 to 64 atoms): 2,419 to 4,113 s each on 32 vCPUs (AMD EPYC, Intel Xeon).", "def2-TZVPD single points in PySCF, in three functionals in SMD water, 3 runs (58 to 61 atoms): 847 to 2,132 s each on 32 vCPUs (AMD EPYC, Intel Xeon).", "vibrations with outer waters by B3LYP-D4 in C-PCM water, in PySCF, 13 runs (45 to 61 atoms): 1,426 to 4,039 s each on 32 vCPUs (AMD EPYC, Intel Xeon).", "relaxation with outer waters by B3LYP-D4 in C-PCM water, in PySCF, 3 runs (45 atoms): 764 to 1,092 s each on 16 vCPUs (AMD EPYC, Intel Xeon).", "def2-TZVPD single points in PySCF, in three functionals in SMD water, 3 runs (45 atoms): 601 to 664 s each on 16 vCPUs (AMD EPYC).", "a search by a learned potential (OrbMol-v2, with a cheap continuum and a closed-shell stand-in for the centre), with single points and forces by B3LYP-D4 in C-PCM water in PySCF (31 atoms): 2,399 s on 16 vCPUs (AMD EPYC).", "vibrations by B3LYP-D4 in C-PCM water, in PySCF, 2 runs (25 to 28 atoms): 1,106 to 2,023 s each on 32 vCPUs (AMD EPYC, Intel Xeon).", "a search of outer waters by a learned potential (OrbMol-v2, with a cheap continuum), with a closed-shell stand-in for the centre, 2 runs (61 to 64 atoms): 967 to 1,643 s each on 32 vCPUs (Intel Xeon).", "def2-TZVPD single points in PySCF, in three functionals in SMD water (64 atoms): 1,701 s on 60 vCPUs (Intel Xeon)."]}